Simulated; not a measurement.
{"subject": "Segregation of B to the coincidence interface of Rh(111) with Ti-terminated TiN(111)", "series": ["Guests at the coincidence interface of Rh(111) with Ti-terminated TiN(111), in which the guest changes", "B at the interfaces of Rh (fcc), in which the other material or the faces that meet changes"], "method": "Plane-wave PAW r²SCAN, at a cutoff of 510 eV, with no spin–orbit coupling, zero-point energy or entropy. The periodic cell has 187 sites and one guest for every 1.00 nm² of the interface, 10.7 Å from its images. Its size is fixed, and its second interface, whose atoms are held, is 13.2 Å away across the Rh. The learned potential PET-MAD proposed forms at the interface from 72 starts. r²SCAN relaxed 7 of those forms, mostly the likeliest to be lowest. The perfect crystal, in a cell of 108 sites, was searched likewise. The starts had the guest both on sites and in holes, and an atom that it replaces goes to the perfect crystal. A guest beside a vacancy wasn't tried, and a large one may lie lower there. Nor was it tried on the sites of the TiN or inside that, where it may lie lower. Relaxations ran to 0.015 eV/Å, looser than the program's default, on 4 k-points with a Gaussian smearing of 0.25 eV. Each energy is a single point on 25 k-points, at a smearing of 0.15 eV, with a search for lower electronic states, extrapolated to no smearing. In those the program solves a few k-points and interpolates to the rest, which isn't its default, and the search's trials take a coarser mesh. The other cells' meshes are about as dense. The other methods are such single points on r²SCAN's lowest structures, scaled to their own volume of Rh: PBEsol (480 eV, lengths × 0.9943) and RPBE (480 eV, lengths × 1.0142). Neighbours are an element's atoms up to 1.25 times as far as its nearest. A segregation energy is a form's energy less that of the guest's lowest form in the perfect crystal, so a negative one means that the interface binds it. Whether the guest would dissolve or precipitate isn't tested.", "known_errors": "In our tests on 6 cases at interfaces, twice the area moved the lowest segregation energy by 0.04 eV on average (8% of the mean size, and at most 0.11 eV), and the change in the work of separation by 0.07 eV on average (8% of the mean size, and at most 0.18 eV). Harder searches on other potentials found a form over 0.05 eV lower, in the bulk or at the interface, in none of 20 random cases, and on the faces in 4 of 20. None of those tests had a compound wire or SiO2. ", "lab_check": "Too few measurements could be compared to pass or fail our segregation energies at interfaces. Against the only one, a loosely measured enthalpy at Al's interface with Al₂O₃, r²SCAN bound the guest too weakly, by 57% of the measured size.", "clean_interface": {"method": "r²SCAN", "surface_cells_of_wire_and_partner": [16, 13], "angle_between_their_shortest_lattice_vectors_deg": 13.9, "wire_strain_percent": 0, "partner_principal_strains_percent": [-0.4, -0.4], "wire_thickness_A": 13.2, "partner_thickness_A": 9.4, "wire_atoms_in_a_full_layer": 16, "wire_atoms_added_at_the_interface": 0, "wires_outer_layers": [{"atoms": 16, "spacing_from_the_partners_first_layer_A": 2.15}], "pairs_across_the_interface": {"Rh-N": {"shortest_A": 3.32}, "Rh-Ti": {"shortest_A": 2.34, "within_3.62_A": {"pairs_per_nm2": 54.0, "mean_A": 2.91}}}, "work_of_separation_J_m2": 5.56, "work_of_parting_one_layer_within_the_wire_J_m2": 3.4, "found_by": "learned potentials' searches over translations and the number of the wire's atoms, with the lowest forms relaxed in r²SCAN. The orientation and termination were chosen, and the interface was kept sharp."}, "in_the_perfect_crystal": [{"form": "interstitial", "r²SCAN": {"nearest_site_of_the_clean_cell_A": 1.9, "guest_to_neighbours_A": {"Rh": [2.03, 2.03, 2.03, 2.03, 2.03, 2.03]}, "guest_Voronoi_volume_A3": 8.3, "largest_move_of_the_host_A": 0.13, "guest_Bader_charge_e": 0.31, "guest_Hirshfeld_moment_muB": 0.0}, "PBEsol": {"guest_Hirshfeld_moment_muB": 0.0}, "RPBE": {"guest_Hirshfeld_moment_muB": 0.0}}, {"form": "in place of Rh", "r²SCAN": {"site_without_the_guest": {"neighbours": "12 Rh at a mean 2.69 Å", "Voronoi_volume_A3": 13.7}, "guest_off_that_site_A": 1.3, "guest_to_neighbours_A": {"Rh": [2.03, 2.03, 2.03, 2.03, 2.5]}, "guest_Voronoi_volume_A3": 12.1, "largest_move_of_the_host_A": 0.06, "guest_Bader_charge_e": 0.33, "guest_Hirshfeld_moment_muB": 0.0, "above_the_lowest_eV": 1.23}}], "at_the_interface": [{"form": "interstitial, 2.2 Å from the plane", "such_places_per_nm2": 3.0, "r²SCAN": {"nearest_site_of_the_clean_cell_A": 1.87, "guest_to_neighbours_A": {"Rh": [2.01, 2.02, 2.03, 2.04, 2.06, 2.07]}, "guest_Voronoi_volume_A3": 8.5, "largest_move_of_the_host_A": 0.14, "guest_Bader_charge_e": 0.26, "guest_Hirshfeld_moment_muB": 0.0, "segregation_energy_eV": -0.28}, "PBEsol": {"guest_Hirshfeld_moment_muB": 0.0}, "RPBE": {"guest_Hirshfeld_moment_muB": 0.0}}, {"form": "interstitial, 2.2 Å from the plane", "such_places_per_nm2": 3.0, "r²SCAN": {"nearest_site_of_the_clean_cell_A": 1.86, "guest_to_neighbours_A": {"Rh": [2.01, 2.02, 2.03, 2.05, 2.06, 2.06]}, "guest_Voronoi_volume_A3": 8.5, "largest_move_of_the_host_A": 0.18, "guest_Bader_charge_e": 0.27, "guest_Hirshfeld_moment_muB": 0.0, "segregation_energy_eV": -0.2}}, {"form": "interstitial, 2.2 Å from the plane", "such_places_per_nm2": 3.0, "r²SCAN": {"nearest_site_of_the_clean_cell_A": 1.82, "guest_to_neighbours_A": {"Rh": [1.99, 2.03, 2.04, 2.05, 2.06, 2.08]}, "guest_Voronoi_volume_A3": 8.5, "largest_move_of_the_host_A": 0.17, "guest_Bader_charge_e": 0.26, "guest_Hirshfeld_moment_muB": 0.0, "segregation_energy_eV": -0.18}}, {"form": "interstitial, 2.2 Å from the plane", "such_places_per_nm2": 3.0, "r²SCAN": {"nearest_site_of_the_clean_cell_A": 1.88, "guest_to_neighbours_A": {"Rh": [2.0, 2.02, 2.04, 2.05, 2.07, 2.08]}, "guest_Voronoi_volume_A3": 8.5, "largest_move_of_the_host_A": 0.19, "guest_Bader_charge_e": 0.26, "guest_Hirshfeld_moment_muB": 0.0, "segregation_energy_eV": -0.16}}, {"form": "interstitial, 2.2 Å from the plane", "such_places_per_nm2": 1.0, "r²SCAN": {"nearest_site_of_the_clean_cell_A": 1.89, "guest_to_neighbours_A": {"Rh": [2.02, 2.02, 2.02, 2.06, 2.06, 2.06]}, "guest_Voronoi_volume_A3": 8.5, "largest_move_of_the_host_A": 0.13, "guest_Bader_charge_e": 0.26, "guest_Hirshfeld_moment_muB": 0.0, "segregation_energy_eV": -0.13}}, {"form": "interstitial, 2.3 Å from the plane", "such_places_per_nm2": 3.0, "r²SCAN": {"nearest_site_of_the_clean_cell_A": 1.84, "guest_to_neighbours_A": {"Rh": [1.98, 2.03, 2.03, 2.04, 2.06, 2.06]}, "guest_Voronoi_volume_A3": 8.4, "largest_move_of_the_host_A": 0.17, "guest_Bader_charge_e": 0.27, "guest_Hirshfeld_moment_muB": 0.0, "segregation_energy_eV": 0.02}}], "lowest_form": {"segregation_energy_eV": {"r²SCAN": -0.28, "PBEsol": -0.32, "RPBE": -0.29}, "agreement": "The methods agree on the sign. In r²SCAN, PBEsol and RPBE the interface binds the guest. They span 0.04 eV, or 12% of the largest."}, "cohesion": {"method": "The cell is parted between its two materials by 13 Å of vacuum, with a dipole correction, and relaxed. The change in the work of separation is the guest's energy on the faces less that in its lowest form at the interface (Rice and Wang's measure), so a positive one strengthens it and a negative one embrittles it. This is ideal brittle parting, with no plasticity, and it matters only as far as the guest gathers there. r²SCAN relaxed 6 of the potential's forms on the faces. The two materials stay joined at the cell's second interface.", "lab_check": "This sort missed its lab check, of the sign of a guest's effect on adhesion. With the guest in the lowest form that counted on either face, r²SCAN (in some cases r²SCAN+rVV10) had the right sign in 12 of 13 cases where it lowers a measured adhesion, and in 6 of 11 where it raises one (3 of 11 before we found values on oxides' faces unsound, and stopped counting them). With the guest kept on the wire's face those were 9 of 13 and 9 of 11. Most of the measurements are loose, and a bare face can be far more reactive than a real one.", "doubts": ["Some of these results are doubtful; see the notes after them."], "with_the_guest_on_the_face_of_the_wire": {"form": "added, 0.9 Å beneath the outermost plane of the face of Rh", "r²SCAN": {"guest_to_neighbours_A": {"Rh": [2.01, 2.01, 2.01, 2.07, 2.07, 2.08]}, "guest_Voronoi_volume_A3": 8.5, "largest_move_of_the_host_A": 0.25, "guest_Bader_charge_e": 0.33, "guest_Hirshfeld_moment_muB": 0.01, "change_in_work_function_eV": -0.01, "segregation_energy_eV": -0.33}, "PBEsol": {"guest_Hirshfeld_moment_muB": 0.0}, "RPBE": {"guest_Hirshfeld_moment_muB": 0.0}, "change_in_work_of_separation_eV_per_guest": {"r²SCAN": -0.06, "PBEsol": 0.0, "RPBE": 0.04}, "at_this_coverage": {"r²SCAN": {"J_m2": -0.01, "percent_of_the_clean_work": -0.2}}, "agreement": "In r²SCAN it lowers the work of separation of the interface. In PBEsol and RPBE the value is within 0.05 eV of zero. They span 0.10 eV, or 167% of the largest."}, "with_the_guest_on_the_face_of_the_other_material": {"form": "added, 1.4 Å beyond the outermost plane of the face of TiN", "r²SCAN": {"guest_to_neighbours_A": {"Ti": [2.14, 2.14, 2.14]}, "largest_move_of_the_host_A": 0.06, "guest_Bader_charge_e": -1.34, "guest_Hirshfeld_moment_muB": 0.12, "change_in_work_function_eV": 0.15, "segregation_energy_eV": 0.94}, "PBEsol": {"guest_Hirshfeld_moment_muB": 0.04}, "RPBE": {"guest_Hirshfeld_moment_muB": 0.06}, "change_in_work_of_separation_eV_per_guest": {"r²SCAN": 1.22, "PBEsol": 1.22, "RPBE": 1.27}, "at_this_coverage": {"r²SCAN": {"J_m2": 0.2, "percent_of_the_clean_work": 3.5}}, "agreement": "The methods agree on the sign. In r²SCAN, PBEsol and RPBE it raises the work of this parting, which isn't the easiest. They span 0.05 eV, or 4% of the largest."}, "notes_on_the_results": {"doubts": ["In r²SCAN, PBEsol and RPBE, on the faces, the cell without the guest is magnetic, and the guest can change its moments.", "The clean Rh parts more easily within itself, so this isn't where the joint would break, and its own atoms may also gain by staying on the other face."]}}, "structure": {"about": "The lowest form at the interface, relaxed in r²SCAN, in Å, from the guest outwards. The interface is normal to z.", "cell": [[10.749, 0.0, 0.0], [-5.375, 9.309, 0.0], [5.375, -3.103, 22.64]], "atoms": "B 0.00 0.00 0.00; Rh -1.41 -0.81 -1.18; Rh 0.02 1.64 -1.19; Rh 1.46 -0.80 -1.17; Rh 0.15 -1.60 1.26; Rh -1.44 0.80 1.24; Rh 1.43 0.82 1.26; Rh -0.02 3.09 1.16; Rh 0.06 -3.10 -1.15; Rh -2.70 -1.52 1.22; Rh -2.71 1.56 -1.16; Rh 2.72 1.60 -1.13; Rh 0.02 0.01 -3.35; Rh 2.83 -1.56 1.18; Ti -0.25 1.28 3.34; Ti 1.75 -0.87 3.32; Ti -1.17 -1.60 3.32; Rh -1.27 -3.77 1.15; Rh -2.66 -3.09 -1.09; Rh -2.72 3.09 1.01; Rh -1.33 3.87 -1.14; Rh -4.04 -0.75 -1.09; Rh -1.31 -2.32 -3.33; Rh 1.36 3.89 -1.10; Rh 4.06 -0.73 -1.10; Rh 1.46 -3.88 1.03; Rh -2.68 0.02 -3.33; Rh -1.33 2.33 -3.33; Rh 1.38 -2.31 -3.33; Rh 2.75 -3.09 -1.14; Rh 2.72 0.03 -3.32; Rh 4.04 0.88 1.17; Rh 1.37 2.34 -3.33; Rh -4.10 0.81 1.16; Rh 2.70 3.19 1.18; Ti -3.16 0.52 3.33; Ti 2.61 1.94 3.35; N -1.50 0.06 4.51; N 1.37 0.78 4.53; N 0.52 -2.08 4.50; Ti 0.87 -3.73 3.31; Ti -2.28 3.45 3.29; Ti 0.57 4.14 3.29; N -0.69 2.94 4.49; Rh -4.01 -2.31 -3.30; Ti 0.13 -0.43 5.70; Rh -4.01 3.90 -1.18; Ti 4.67 -0.22 3.29; Rh 0.03 -1.53 -5.51; Rh 0.03 4.67 -3.31; Rh -1.33 0.79 -5.51; Rh -4.02 2.34 -3.33; Rh 4.07 -2.31 -3.31; Rh -5.39 1.60 -1.13; Rh 1.37 0.79 -5.52; Rh 5.42 -1.56 1.20; N -2.37 -2.83 4.48; Rh 4.11 -3.94 1.15; N 3.42 -1.35 4.50; Ti 3.82 -3.00 3.30; Ti -1.97 -4.51 3.30; N -3.56 2.22 4.44; N 2.18 3.63 4.50; Ti -1.94 1.73 5.68; Ti 0.94 2.45 5.70; Rh -5.36 0.02 -3.31; Rh -2.67 -1.53 -5.51; Rh -2.65 4.67 -3.33; Rh 0.03 3.11 -5.50; Rh 5.41 -3.10 -1.10; Rh 2.72 -1.54 -5.51; Rh -5.36 3.22 1.05; N 4.26 1.47 4.50; Ti -2.76 -1.14 5.70; Ti 3.02 0.31 5.70; Ti 2.18 -2.56 5.68; Ti -0.71 -3.29 5.68; N 2.58 -4.22 4.44; N -0.30 -4.99 4.44; Ti -5.24 2.59 3.29; Rh -1.32 -3.85 -5.50; Rh -2.66 3.11 -5.49; Rh 1.38 -3.86 -5.49; Rh -4.03 0.78 -5.50; Rh 4.04 0.78 -5.51; N -0.29 1.25 6.95; N -1.11 -1.62 6.94; N 1.78 -0.89 6.95; Ti -4.83 1.01 5.68; Ti 3.84 3.16 5.68; N -3.17 0.54 6.93; N 2.60 1.97 6.95; N 6.34 -0.66 4.48; Rh -4.00 -3.86 -5.50; Rh -6.71 2.36 -3.32; Ti 5.08 -1.83 5.69; Rh -5.36 4.68 -3.33; Rh 5.39 -1.55 -5.50; Rh -1.34 -0.76 -7.70; Rh 4.07 -3.87 -5.49; Ti 6.73 -2.33 3.32; Rh 0.01 1.54 -7.71; Rh -6.72 3.93 -1.14; Rh 1.39 -0.77 -7.71; Rh 6.78 -3.85 1.21; N 5.48 -3.50 4.47; N 0.95 -3.76 6.91; Ti -4.01 3.88 5.64; N -2.36 3.41 6.91; Rh 0.04 -3.06 -7.67; Rh -2.71 1.54 -7.67; Rh -5.36 3.12 -5.49; Rh 2.70 1.58 -7.71; Ti -1.53 0.05 8.18; Ti 1.36 0.78 8.22; N 4.68 -0.17 6.94; Ti 0.54 -2.09 8.19; N 3.84 -3.03 6.92; Ti 4.25 -4.70 5.67; Rh -1.30 3.86 -7.67; Rh -2.66 -3.07 -7.69; Rh -4.03 -0.78 -7.69; Ti -0.71 2.93 8.18; Rh 2.75 -3.12 -7.67; Rh 4.06 -0.79 -7.70; Rh 1.38 3.90 -7.70; Ti -2.36 -2.82 8.17; Ti 3.44 -1.36 8.18; N -5.25 2.69 6.91; Ti -3.59 2.21 8.17; Ti 4.26 1.51 8.18; N 0.15 -0.44 9.41; Rh -4.01 3.89 -7.64; Rh -5.40 1.56 -7.67; Ti 2.60 -4.23 8.17; Ti -0.29 -4.96 8.17; N -1.96 1.72 9.37; N 0.91 2.44 9.41; N -2.75 -1.15 9.38; Rh -8.05 4.68 -3.31; N 3.03 0.34 9.41; Rh 5.42 -3.11 -7.69; N 6.74 -2.33 6.93; N -0.69 -3.30 9.36; N 2.21 -2.57 9.37; Ti 7.14 -4.00 5.69; Rh 0.05 -0.01 -9.99; Rh -8.04 3.12 -5.51; Rh -1.37 2.24 -9.94; Rh -1.27 -2.27 -9.96; Rh 1.47 -2.32 -9.94; Rh -2.75 0.01 -9.96; Rh 1.33 2.31 -9.99; Rh 2.71 0.04 -9.99; Ti 6.34 -0.65 8.17; Ti 5.49 -3.51 8.16; N 5.90 -5.19 6.93; N 3.84 3.19 9.37; Ti -0.36 1.20 10.56; Ti -1.10 -1.65 10.56; Ti 1.86 -0.93 10.56; N 5.09 -1.82 9.38; N 1.36 -5.43 9.34; Rh -4.10 2.36 -9.83; Rh -6.70 3.93 -7.68; Rh 0.04 4.59 -9.96; Rh -4.01 -2.32 -9.98; Rh 4.08 -2.40 -9.96; Ti -3.21 0.52 10.56; Ti 2.59 2.07 10.56; N 5.92 1.04 9.36; Rh -2.65 4.57 -9.83; Ti 0.98 -3.78 10.55; N 4.23 -4.71 9.36; Rh -5.43 0.02 -9.96; Ti 4.70 -0.14 10.56; Ti 3.88 -3.05 10.56; N 8.80 -4.48 6.93; Ti -5.25 2.73 10.55; Rh -5.29 4.72 -9.83; Rh -6.75 2.42 -9.94; N 7.13 -4.00 9.38; Ti 2.98 -5.92 10.55; Ti 7.55 -5.66 8.18; Ti 6.74 -2.32 10.54; Ti 5.87 -5.18 10.56; Rh -7.99 4.73 -9.96; Ti 8.80 -4.43 10.56"}, "run_times": ["relaxations with the learned potential PET-MAD, which propose the guest's sites, 3 runs (108 to 187 atoms): 91 to 451 s each on 16 vCPUs (AMD EPYC, Intel Xeon).", "r²SCAN relaxation, 3 runs (108 to 109 atoms): 135 to 294 s each on 8 vCPUs (AMD EPYC, Intel Xeon).", "r²SCAN single point, with a search for lower electronic states, in the DFT code, 6 runs (108 to 188 atoms): 35 to 130 s each on one H200.", "r²SCAN single point, with a search for lower electronic states, in the DFT code, 7 runs (108 to 188 atoms): 429 to 2,453 s each on 16 vCPUs (AMD EPYC, Intel Xeon).", "PBEsol stresses of the perfect crystal, for its lattice, in the DFT code (1 atoms): 6 s on 16 vCPUs (AMD EPYC).", "PBEsol single point, with a search for lower electronic states, in the DFT code (109 atoms): 327 s on 16 vCPUs (AMD EPYC).", "PBEsol single point, with a search for lower electronic states, in the DFT code (108 atoms): 25 s on one H100.", "RPBE stresses of the perfect crystal, for its lattice, in the DFT code (1 atoms): 5 s on 16 vCPUs (AMD EPYC).", "RPBE single point, with a search for lower electronic states, in the DFT code (109 atoms): 303 s on 16 vCPUs (AMD EPYC).", "RPBE single point, with a search for lower electronic states, in the DFT code, 5 runs (108 to 188 atoms): 24 to 128 s each on one H200.", "r²SCAN relaxation, 8 runs (187 to 188 atoms): 13 to 74 s each on one H200.", "r²SCAN relaxation, 8 runs (187 to 188 atoms): 243 to 375 s each on 16 vCPUs (AMD EPYC, Intel Xeon).", "r²SCAN single point, with a search for lower electronic states, in the DFT code, in which at least one calculation stopped for want of memory (188 atoms): 2,019 s on 16 vCPUs (Intel Xeon).", "PBEsol single point, with a search for lower electronic states, in the DFT code, 5 runs (187 to 188 atoms): 47 to 141 s each on one H200.", "r²SCAN relaxation (187 atoms): 62 s on one H100.", "RPBE single point, with a search for lower electronic states, in the DFT code (187 atoms): 60 s on one H100."]}